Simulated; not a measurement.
{"formula": "Cr5Pt3", "space_group": "Cmmm", "property": "orbital make-up of the electronic states", "method": {"name": "r²SCAN, with Löwdin's projections of the states", "program": "our DFT code", "known_error": "In our tests on 61 crystals, our DFT code and VASP agreed within 0.05 eV on a centre and 1 point on a share nine times in ten, but another choice of orbitals often changes a share by 10 to 60% of itself, and typically moves a centre by 0.1 eV, or by 0.3 for an early metal's d and 0.7 for a metal's p."}, "notes": ["Our DFT code projects the states on free atoms' orbitals, made orthogonal by Löwdin's method, and our own script averages over energy, so counts and shares are approximate.", "A shell's centre is the mean energy of the middle 80% of its filled states, over all its element's atoms, and its marks are the means around their 10% and 90% points. Its count includes its share of the bonds, so a formally empty shell has one too.", "Energies are from the Fermi level, and states are counted down to −12 eV, or −17 for Cr 3d. A shell may have gaps between its marks, so its centre is a mean and needn't be a level. Weight in a distant band can pull a mark far out, and the centre too.", "Densities of states are of both spins, and are converged to about 5%, except beside narrow peaks and in dips. Those at the Fermi level are averaged over about 0.1 eV, so beside a steep edge they take in its tail.", "The rest of the states lies in shells that aren't named, such as most elements' outer s, or in no orbital, as between the atoms. Most metals' empty p shells aren't projected on, so their neighbours' counts and shares take in part of that weight.", "These states are calculated without spin–orbit coupling, which would split Pt 5d.", "The remaining notes are on the crystal's structure and ground state.", "r²SCAN puts the magnetic metals Cr, Fe and Co too low in energy beside many of their compounds, so one that has been made can seem unstable, most of all where that element is among its competing phases.", "r²SCAN can give a metal moments that are too large, or that the real one lacks, and can choose the wrong order.", "r²SCAN's large moments on Cr made several metals' volumes over 5% too large in our tests."], "structure": {"cell": {"a": 7.563, "b": 7.728, "c": 3.925}, "sites": [["Cr", "2a", 0, 0, 0], ["Cr", "4e", 0.25, 0.25, 0], ["Cr", "4j", 0, 0.2618, 0.5], ["Pt", "2b", 0.5, 0, 0], ["Pt", "4h", 0.2382, 0, 0.5]], "relaxed_in": "r²SCAN", "starting_structure": "a calculated one from the Alexandria database"}, "values": {"filled_shells": {"Cr 3d": {"electrons_per_atom": 4.9, "centre_eV": -1.97, "lower_mark_eV": -4.6, "upper_mark_eV": -0.6}, "Pt 5d": {"electrons_per_atom": 8.9, "centre_eV": -3.81, "lower_mark_eV": -5.5, "upper_mark_eV": -1.4}}, "states_at_the_fermi_level_per_eV_per_atom": 0.51, "mean_states_per_eV_per_atom_in_ranges_from_the_fermi_level": {"−1.5 to 0 eV": 1.28, "−0.3 to 0 eV": 0.65, "0 to 0.3 eV": 0.48, "0 to 1.5 eV": 0.45}, "shares_at_the_fermi_level_percent": {"Cr 3d": 60, "Pt 5d": 18, "the rest": 22}, "states_at_the_fermi_level_per_eV_per_atom_of_its_element": {"Cr 3d": 0.5, "Pt 5d": 0.24}}, "ground_state": {"method": "r²SCAN", "program": "our DFT code", "energy_above_hull_meV_per_atom": 23, "magnetic_order": "ferrimagnetic"}, "notes_on_the_results": {"notes": ["Within 1.5 eV of the Fermi level the density of states, per eV and atom and averaged over about 0.1 eV, is highest (1.83) at −1.30 eV. It stays above half of that from −2.43 to −0.43 eV, which reaches beyond those 1.5 eV. Within 1.5 eV of the Fermi level it is lowest (0.29) at +1.05 eV."]}, "run_times": {"this_property": ["Our DFT code, r²SCAN single point with density of states (8 atoms, 441 k-points, 2,448-point k-mesh for the density of states, spin-polarised): 39 s on 16 vCPUs (AMD EPYC)."]}}